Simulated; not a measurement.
{"formula": "Bi14Mo5O36", "space_group": "C2", "property": "point defect", "of": {"defect": "V on Mo's site", "site": ["Mo", "4c", 0.1611, 0.5157, 0.9007]}, "method": {"name": "HSE06 supercell at one k-point, with the atoms held where r²SCAN left them after a search in PBEsol, and corrected for its size", "program": "VASP 6.6.1, with our DFT code for the band gap and the permittivities, and pydefect 0.10.1 for the correction", "known_error": "Twelve levels of V to Ni in five semiconductors, none an oxide or halide, lay 0.2 eV too near the valence band on average and up to 0.75."}, "notes": ["Where V has a partly filled d or f shell, its levels are less sure, since its structures and spins are r²SCAN's, and a hybrid too can misplace such a shell.", "In such a compound of Bi and Mo, HSE06's gap may be too wide as well as too narrow, and the levels' depths err with it."], "caution": "Some of these results are doubtful; see the notes after them.", "values": {"host_band_gap_eV": 3.64, "stable_charges": null, "transition_levels": [{"charges": "+3/+1", "above_valence_band_eV": null, "below_conduction_band_eV": null}, {"charges": "+1/-1", "above_valence_band_eV": null, "below_conduction_band_eV": null}]}, "structure": {"cell": {"a": 34.482, "b": 5.665, "c": 8.664, "beta": 99.48}, "sites": [["Bi", "4c", 0.0263, 0, 0.327], ["Bi", "4c", 0.0518, 0.5, 0.6067], ["Bi", "4c", 0.1049, 0.4772, 0.2676], ["Bi", "4c", 0.1301, 0.9735, 0.557], ["Bi", "4c", 0.1805, 0.0077, 0.2252], ["Bi", "4c", 0.2101, 0.5616, 0.5322], ["Bi", "4c", 0.2414, 0.0032, 0.8111], ["Mo", "2a", 0, 0.4906, 0], ["Mo", "4c", 0.0813, 0.9862, 0.94], ["Mo", "4c", 0.1611, 0.5157, 0.9007], ["O", "2b", 0, 0.2136, 0.5], ["O", "2b", 0, 0.7106, 0.5], ["O", "4c", 0.0137, 0.3199, 0.8451], ["O", "4c", 0.0393, 0.6707, 0.0896], ["O", "4c", 0.0451, 0.8552, 0.7942], ["O", "4c", 0.0683, 0.1389, 0.1049], ["O", "4c", 0.0733, 0.2666, 0.4287], ["O", "4c", 0.0764, 0.7555, 0.4466], ["O", "4c", 0.1052, 0.1895, 0.8351], ["O", "4c", 0.1181, 0.7768, 0.0165], ["O", "4c", 0.1282, 0.6139, 0.7291], ["O", "4c", 0.1497, 0.2128, 0.3777], ["O", "4c", 0.1525, 0.7272, 0.3924], ["O", "4c", 0.1559, 0.3711, 0.0839], ["O", "4c", 0.1918, 0.3157, 0.819], ["O", "4c", 0.195, 0.7467, 0.9577], ["O", "4c", 0.198, 0.9095, 0.6251], ["O", "4c", 0.2317, 0.7313, 0.3422], ["O", "4c", 0.2329, 0.2142, 0.3064]], "relaxed_in": "r²SCAN", "starting_structure": "a calculated one from the Materials Project"}, "ground_state": {"method": "r²SCAN", "program": "our DFT code", "energy_above_hull_meV_per_atom": 1, "magnetic_order": "none"}, "notes_on_the_results": {"notes": ["Charges from +3 to −1 were calculated, in a supercell of 110 atoms whose images lie 10.4 Å apart. There, at one mean-value k-point, away from Γ, VASP relaxed 23 defect structures with PBEsol, and then, with r²SCAN, the best at each charge that the defect held. A relaxation stops, often at its first step in the second functional, once it is predicted to gain under 4 meV more in the first or 8 meV in the second, and that gain is counted. One that runs out of steps may have up to 50 meV left. The size correction (after Kumagai and Oba) uses a static permittivity of 28 to 43 by axis. Of three sites it is on the one that is lowest at a charge of −1, by 0.20 and 0.23 eV in PBEsol. Its other charges were started only there, and on another site its levels may differ.", "VASP then ran HSE06 on four of the defect's structures and on the perfect cell, with the atoms held. Those are the states that were stable in r²SCAN or might become so, and the hybrid hasn't tested any other charge. The valence-band top is the perfect cell's highest level, moved by r²SCAN's step from its k-point to the true top, and the gap of 3.6 eV is HSE06's by our DFT code. These values leave out spin–orbit coupling, which narrows the ground state's gap by 0.10 eV.", "As the Fermi level rises through the gap, the defect's charge seems to go from +3 to +1, then −1. (+3/+1) isn't settled, and came out 0.71 eV above the valence-band top and 2.93 eV below the conduction-band bottom. It takes more than one electron at once (negative U), and there the charge +2 lies 0.43 eV higher. (+1/−1) isn't settled: at a charge of 0, the search for a trapped hole found only one that has at most a quarter of its orbital on any one atom, and whose depth this method can't give. Such a carrier can still be a small polaron that one atom shares with its neighbours. By r²SCAN or r²SCAN+rVV10, with the self-interaction taken out, most that we examined had over two thirds of their orbital on seven atoms. Whatever that state's energy, the charges +1 and −1 cross 0.99 eV above the valence-band top and 2.65 eV below the conduction-band bottom, so the acceptor level is at least that deep. The charge of +1 may not be stable at all, since the state at a charge of 0 may lie lower.", "Counting from the valence-band top, the study from r²SCAN's energies, in the same gap, has (+3/+1) at 0.82 eV; (+1/−1) unsettled at 0.83 eV.", "At a charge of −1, it has 4 O at 1.74 Å, where Mo had 4 O at 1.77 to 1.82 Å, and lies 0.3 Å off the site. At a charge of +1, it has 5 O at 1.67 to 1.94 Å, where Mo had 4 O at 1.77 to 1.82 Å, and lies 0.4 Å off the site, and one O atom has moved 1.2 Å off its site. At a charge of +3, it has 5 O at 1.67 to 1.95 Å, where Mo had 4 O at 1.77 to 1.82 Å, and lies 0.4 Å off the site, and one O atom has moved 1.2 Å off its site.", "This V has no valence electron left to give once the defect's charge is −1, so at +1 and +3 the further holes are on the host's atoms, some of which may have formed a new bond. Only the nearest neighbours are listed, so longer bonds may be left out.", "The remaining notes are on the crystal's structure and ground state.", "Without spin–orbit coupling, a wide gap in r²SCAN of an oxide of Bi is typically within about 10% of the measured edge of absorption."]}, "run_times": {"this_property": ["Our DFT code, r²SCAN single point (55 atoms, 60 k-points): 52 s on 16 vCPUs (AMD EPYC).", "Our DFT code, HSE06 single point with band energies (55 atoms, 15 k-points, bands at 6 k-points): 11 min on 32 vCPUs (AMD EPYC).", "Our DFT code, r²SCAN single point with band energies (55 atoms, 25 k-points, bands at 4 k-points): 28 s on 16 vCPUs (AMD EPYC).", "Our DFT code, r²SCAN DFPT Γ-point phonons, permittivity and Born charges with their ground state (55 atoms, 25 k-points, further k-points of its own for the field's response): 16 min on 16 vCPUs (AMD EPYC).", "pydefect, finite-size charge corrections, 36 runs: 2 to 5 s each on 4 vCPUs, summing to 1.9 min.", "Its runs, timed or not, include those on the perfect crystal, and the semilocal search for the defect's structures."]}}